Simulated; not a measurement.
{"property": "formation energy and charge levels of a defect in a 2D semiconductor or insulator", "host": "monolayer InSe (GaSe type)", "formula": "InSe", "defect": "Au on a site of In", "symbol": "Au_In", "series": ["Atoms on a site of In, in monolayer InSe, with what is put in changing", "Monolayers with Au on the site of a cation, with the host changing"], "method": "Plane-wave PAW DFT in our DFT code, on a free-standing monolayer that repeats only in its plane, with no symmetry and no vibrations. r²SCAN+rVV10 made 80 rough relaxations in a cell of 36 sites at one k-point, from different sites, remade bonds, random moves and net spins, and from the lowest neutral shapes among 120 relaxations in a learned potential. The search had no starts from the learned potential PET-MAD. In 3,051 other cases its starts gave a neutral form over 0.1 eV (4% of a typical gap) below the other first starts' in 1.0%, and such a form of another defect in 2.4%. That test covered only neutral states. r²SCAN+rVV10 relaxed the lowest few at each charge in the main cell of 144 sites at Γ, and HSE06, which has no dispersion here, relaxed the lowest few of those, and each charge's shape at the next. r²SCAN+rVV10 also tried HSE06's lowest. rev-vdW-DF2 relaxed only r²SCAN+rVV10's lowest, or failing that HSE06's. Each of these three functionals has its own lattice, which is held. Forces were brought under 0.025 eV/Å. The charges from −2 to +2 were tried. The screened hybrid is a single point on HSE06's structure. It is r²SCAN with a share of exact exchange that follows the sheet's calculated screening, from 14% at short range to 100% at long range. Spin–orbit coupling is only in the values that name it, which are single points with any moment along the normal. Each listed charge's lowest state in the main cell was tested by our DFT code's search for lower electronic states. A charged cell is corrected to a lone defect by our own form of the dielectric-slab correction (after Komsa and others, Phys. Rev. X 4, 031044), with r²SCAN+rVV10's static polarisabilities and the far atoms' potentials.", "lab_check_and_known_error": "This kind missed its lab check for levels, sites and ionisation energies, and passed it for the type of doping. The levels were measured by tunnelling in Mo and W dichalcogenides on substrates, while these sheets are free, and are themselves uncertain by 0.1 to 0.35 eV. With spin–orbit shifts added, HSE06's one-electron levels missed 21 measured depths by 0.30 eV on average (14% of the gap, against a mark of 10%), mostly by being shallower, and ordered 87% of clearly different pairs rightly. Its charge transition levels missed 12 by 0.29 eV (15%), the screened hybrid's by 0.27 (14%), and both ordered only 55% rightly. HSE06 had the measured type of doping in 24 of 26 cases, and the site, shape or spin in 10 of 14, some of them measured on thicker crystals, and two hosts' ionisation energies missed by 3% on average. Before doubtful measurements were set aside those were 25 of 29, 10 of 15 and, for three hosts, 6%. No formation energy was checked against a measurement. In r²SCAN+rVV10, and mostly in Mo and W dichalcogenides, a cell about twice as large moved formation energies and levels by 0.02 eV on average (under 1% of the mean energy or gap), though a shallow carrier's can move by 0.2. In that functional VASP repeated 49 formation energies to 0.02 eV on average (0.7% of their mean size), and 99 levels to under 0.01 eV (0.3% of the gap). In 59 cases from across this kind, a search with three times the starts found an HSE06 state that was over 0.1 eV lower (4% of a typical gap) at 10 of 195 charges, by up to 0.85 eV, though at none in a Mo or W dichalcogenide.", "definitions": "A defect counts as named while its guests stay near their sites and no other atom leaves its own by most of a bond. Other defects of the same atoms, such as swaps, weren't searched in full. Charge transition levels are thermodynamic, between the lowest shapes and spins found at each charge, and include the weakly screened energy of charging a sheet in vacuum. Of the band gaps, only the screened hybrid's and G₀W₀'s have that energy too, so a level just beyond another method's edge (a negative depth) can be inside a free sheet's gap. The screened hybrid's depths can be a few tenths of an eV too large, as its gap is mostly wider than G₀W₀'s and lacks spin–orbit coupling. A substrate or a dielectric would narrow the gap, and make donors and acceptors shallower. A carrier spreads over the cell if its mean weight on the outer half of the atoms is over 60% of that on all. A charge that is only such a carrier isn't counted, and a method that doesn't hold a charge has no value for its levels. A defect that is positive at mid-gap acts as a donor, and one that is negative as an acceptor, while a neutral one may still be a deep trap. There two charges are given where a level lies within 0.1 eV, and a neutral defect's spread carrier counts as given up. The screening length is 2π times the in-plane polarisability. One-electron levels are Kohn–Sham eigenvalues above that method's valence band, aligned by the far atoms with no charge correction. They're among the ten bands on either side of the last filled one, less those that spread over the cell. Without spin or spin–orbit coupling each holds two electrons. HSE06's solid reservoirs have r²SCAN+rVV10's cells, which are scaled to its own minimum unless they hold layers, chains or molecules. In a limit that is rich in one of the host's elements, the monolayer sets the other's, and no further compound is considered. A method in which the monolayer is unstable against its elements has no such limits. Heights count from the bent sheet, and nearest atoms are in Å from the defect's middle, with z along the normal. Moments are Hirshfeld's. A small v is a vacancy.", "notes": ["Au_In(+2) bends or strains the whole cell, so its energy depends on the cell's size."], "host_values": {"lattice_constants_Å": {"HSE06": [4.039], "r²SCAN+rVV10": [4.007], "rev-vdW-DF2": [4.049]}, "bonds_in_HSE06_Å": {"In–Se": [2.65], "In–In": [2.8]}, "band_gap_eV": {"HSE06": 2.27, "screened hybrid": 3.18, "r²SCAN+rVV10": 2.07, "rev-vdW-DF2": 1.46, "r²SCAN+rVV10 with spin–orbit coupling": 2.05, "G₀W₀ from r²SCAN, on HSE06's structure": 3.02}, "valence_band_from_the_vacuum_eV": {"HSE06": -6.43, "screened hybrid": -6.95, "r²SCAN+rVV10": -6.27, "rev-vdW-DF2": -6.16, "r²SCAN+rVV10 with spin–orbit coupling": -6.24}, "static_screening_length_in_r²SCAN+rVV10_Å": 40.1, "carriers_trapped_by_the_perfect_sheet": {"about": "In the same cells and methods, the sheet with no defect was searched for a pair of holes or of electrons that traps itself, from joined atoms and broken bonds, and in HSE06 for a single carrier, from a few distortions. A positive depth means that they are lower trapped than in the band, and a negative one that the state is metastable. No barrier to trapping was calculated, and none of this was checked against a measurement.", "states": [{"carriers": "a hole", "structure_in_HSE06": "No bond is made or broken. The largest moment is 0.09 μB, on Se.", "transition": "(+1/0)", "above_the_valence_band_eV": {"HSE06": -0.24, "screened hybrid": 0.2}}, {"carriers": "two holes", "structure_in_HSE06": "One In lies 1.09 Å outwards from a site of In, with 3 Se at 2.52 Å. One In lies 1.09 Å outwards from a site of In, with 3 Se at 2.52 Å. Those two sites are 2.80 Å apart, one above the other.", "transition": "(+2/0)", "above_the_valence_band_eV": {"HSE06": -0.41, "screened hybrid": -0.05, "r²SCAN+rVV10": -0.74}}]}, "formation_energy_eV_per_formula_unit": {"HSE06": -1.29, "r²SCAN+rVV10": -1.2, "rev-vdW-DF2": -0.89}}, "formation_energy_when_neutral_eV": {"from fcc Au and solid In (I4/mmm)": {"HSE06": 1.88, "r²SCAN+rVV10": 2.24, "rev-vdW-DF2": 1.82}, "on the two limits": "They are lower bounds, since a guest's own compounds with the host's elements may form first, which can raise them by several eV.", "In-rich, with Au from fcc Au": {"HSE06": 1.88, "r²SCAN+rVV10": 2.24, "rev-vdW-DF2": 1.82}, "Se-rich, with Au from fcc Au": {"HSE06": 0.58, "r²SCAN+rVV10": 1.04, "rev-vdW-DF2": 0.93}}, "charge_with_the_Fermi_level_at_mid_gap": {"HSE06": "0", "screened hybrid": "0", "r²SCAN+rVV10": "0", "rev-vdW-DF2": "0"}, "charges_stable_within_the_gap": {"HSE06": [0, -1], "screened hybrid": [1, 0, -1, -2]}, "charge_transition_levels": [{"transition": "(+2/+1)", "from_the_vacuum_eV": {"HSE06": -6.79, "screened hybrid": -6.99, "r²SCAN+rVV10": -7.06, "rev-vdW-DF2": -6.99, "r²SCAN+rVV10 with spin–orbit coupling": -7.09}, "above_the_valence_band_eV": {"HSE06": -0.35, "screened hybrid": -0.05, "r²SCAN+rVV10": -0.79, "rev-vdW-DF2": -0.83, "r²SCAN+rVV10 with spin–orbit coupling": -0.85}, "below_the_conduction_band_eV": {"HSE06": 2.62, "screened hybrid": 3.23, "r²SCAN+rVV10": 2.86, "rev-vdW-DF2": 2.29, "r²SCAN+rVV10 with spin–orbit coupling": 2.9}, "notes_on_the_results": {"caution": ["In HSE06 and the screened hybrid the perfect sheet's own level for trapped holes is deeper than this one or within 0.2 eV of it, so in this step the defect holds them little better, if at all."]}}, {"transition": "(+1/0)", "from_the_vacuum_eV": {"HSE06": -6.46, "screened hybrid": -6.52, "r²SCAN+rVV10": -6.36, "rev-vdW-DF2": -6.31, "r²SCAN+rVV10 with spin–orbit coupling": -6.32}, "above_the_valence_band_eV": {"HSE06": -0.02, "screened hybrid": 0.42, "r²SCAN+rVV10": -0.09, "rev-vdW-DF2": -0.15, "r²SCAN+rVV10 with spin–orbit coupling": -0.08}, "below_the_conduction_band_eV": {"HSE06": 2.29, "screened hybrid": 2.75, "r²SCAN+rVV10": 2.16, "rev-vdW-DF2": 1.62, "r²SCAN+rVV10 with spin–orbit coupling": 2.13}}, {"transition": "(0/-1)", "from_the_vacuum_eV": {"HSE06": -4.75, "screened hybrid": -4.93, "r²SCAN+rVV10": -4.91, "rev-vdW-DF2": -4.92, "r²SCAN+rVV10 with spin–orbit coupling": -4.95}, "above_the_valence_band_eV": {"HSE06": 1.69, "screened hybrid": 2.02, "r²SCAN+rVV10": 1.36, "rev-vdW-DF2": 1.24, "r²SCAN+rVV10 with spin–orbit coupling": 1.29}, "below_the_conduction_band_eV": {"HSE06": 0.58, "screened hybrid": 1.16, "r²SCAN+rVV10": 0.71, "rev-vdW-DF2": 0.22, "r²SCAN+rVV10 with spin–orbit coupling": 0.76}}, {"transition": "(-1/-2)", "from_the_vacuum_eV": {"HSE06": -4.14, "screened hybrid": -4.18, "r²SCAN+rVV10": -4.18, "rev-vdW-DF2": -4.23, "r²SCAN+rVV10 with spin–orbit coupling": -4.16}, "above_the_valence_band_eV": {"HSE06": 2.29, "screened hybrid": 2.76, "r²SCAN+rVV10": 2.09, "rev-vdW-DF2": 1.93, "r²SCAN+rVV10 with spin–orbit coupling": 2.08}, "below_the_conduction_band_eV": {"HSE06": -0.02, "screened hybrid": 0.42, "r²SCAN+rVV10": -0.02, "rev-vdW-DF2": -0.47, "r²SCAN+rVV10 with spin–orbit coupling": -0.04}}], "agreement_of_the_methods": "HSE06, r²SCAN+rVV10 and rev-vdW-DF2 agree on the sign of the formation energy from the elements, and span 0.42 eV, or 19% of the largest. HSE06, screened hybrid, r²SCAN+rVV10 and rev-vdW-DF2 agree on its charge at mid-gap. From the vacuum, the 4 functionals' (+2/+1) levels span 0.27 eV, or 12% of HSE06's gap. From the vacuum, the 4 functionals' (+1/0) levels span 0.21 eV, or 9% of HSE06's gap. From the vacuum, the 4 functionals' (0/-1) levels span 0.18 eV, or 8% of HSE06's gap. From the vacuum, the 4 functionals' (-1/-2) levels span 0.09 eV, or 4% of HSE06's gap.", "states": [{"charge": 2, "method": "HSE06", "net_spin_μB": 0, "structure": "One Se lies 1.62 Å inwards and 0.62 Å sideways from a site of Se, with 3 In at 2.63, 2.67 and 2.84 Å. One Se lies 1.33 Å inwards and 0.54 Å sideways from a site of Se, with 4 In at 2.57, 2.72, 2.90 and 2.92 Å. One In lies 1.11 Å outwards and 0.36 Å sideways from a site of In, with 3 Se at 2.50 (×2) and 2.57 Å. From it, that site's other neighbours are 1 In at 3.86 Å. One Au lies 1.20 Å outwards and 0.90 Å sideways from a site of In, with 2 Se at 2.42 Å. From it, that site's other neighbours are 1 In at 4.34 Å. The sheet bends by 0.6 Å across the cell.", "Bader_charges_e": ["Se -0.78", "Se -0.88", "In +1.11", "Au -0.02"], "one_electron_levels_in_the_gap_eV": {"HSE06": ["1.79: empty, 51% on Se, 49% on In", "2.10: empty, 54% on Se, 45% on In", "2.22: empty, 57% on In, 43% on Se"], "r²SCAN+rVV10 with spin–orbit coupling": ["1.42 (×2): empty", "1.73 (×2): empty", "1.87 (×2): empty", "2.04 (×2): empty"]}, "charge_correction_eV": 2.76, "nearest_atoms": ["Se -1.23 0.03 0.98", "Se 2.24 0.96 -1.24", "In 0.39 2.04 -2.66", "Au -1.33 -2.60 2.80", "Se -3.72 -2.93 2.98", "Se 0.96 -3.09 3.38", "Se 0.69 4.48 -3.11", "Se -1.61 0.62 -3.21", "In 0.97 1.46 1.11", "In -1.34 -1.30 -1.34", "In -3.47 1.77 0.85", "In 4.93 2.02 -1.06", "In 2.67 -1.90 -0.81", "In 0.69 -5.22 1.85", "In -3.43 -5.22 1.73", "Se 0.61 3.85 2.06", "Se -3.28 3.96 2.29", "Se -1.40 -6.45 2.92", "Se 4.57 -2.75 -2.38", "Se -5.26 0.73 2.45", "Se 6.60 0.63 -2.51", "Se 0.63 -2.73 -2.20", "In -1.51 5.44 -1.80", "Se 4.76 4.07 -2.68", "In 4.84 1.82 1.73", "In -5.43 -1.70 1.42", "Se 2.71 0.64 2.84", "In -3.63 1.95 -1.92"], "next_states_found": [{"higher_by_eV": {"HSE06": 0.58}, "net_spin_μB": 0, "structure": "One Se lies 1.13 Å from the sheet's middle plane, with 1 Au at 2.58 Å and 3 In at 2.75, 2.84 and 2.88 Å. One Au lies 0.99 Å outwards and 0.65 Å sideways from a site of In, with 3 Se at 2.42 (×2) and 2.58 Å. From it, that site's other neighbours are 1 In at 4.00 Å. A site of Se is empty, and around it In–In is 4.28 Å, against 4.04 Å in the perfect sheet. Those two sites are 2.64 Å apart. The sheet bends by 0.3 Å across the cell."}]}, {"charge": 1, "method": "HSE06", "net_spin_μB": 1, "structure": "One Se lies 1.16 Å from the sheet's middle plane, with 1 Au at 2.61 Å and 3 In at 2.72 and 2.87 (×2) Å. One Au lies 1.01 Å outwards and 0.66 Å sideways from a site of In, with 3 Se at 2.44 (×2) and 2.61 Å. From it, that site's other neighbours are 1 In at 3.98 Å. A site of Se is empty, and around it In–In is 4.34 Å, against 4.04 Å in the perfect sheet. Those two sites are 2.65 Å apart. The sheet bends by 0.3 Å across the cell.", "largest_moments_μB": ["Au 0.24", "Se 0.23", "Se 0.10", "Se 0.10"], "Bader_charges_e": ["Se -0.65", "Au +0.07"], "one_electron_levels_in_the_gap_eV": {"HSE06": ["0.52: down, empty, 57% on Se, 23% on Au, 20% on In"], "r²SCAN+rVV10 with spin–orbit coupling": ["0.25: empty", "1.94: empty", "1.97: empty"]}, "charge_correction_eV": 0.68, "nearest_atoms": ["Se 0.00 0.74 1.10", "Au 0.00 -1.46 2.50", "Se 2.33 -2.02 2.92", "Se -2.33 -2.02 2.92", "In 0.00 -0.45 -1.35", "In -2.17 2.62 1.01", "In 2.17 2.62 1.01", "In 2.06 -4.33 1.65", "In -2.06 -4.33 1.65", "Se -1.95 4.84 2.43", "Se 1.95 4.84 2.43", "Se 3.99 1.58 2.56", "Se -3.99 1.58 2.56", "Se 0.00 -5.49 2.86"], "next_states_found": [{"higher_by_eV": {"HSE06": 0.43}, "net_spin_μB": 1, "structure": "One Au lies 0.19 Å outwards and 0.14 Å sideways from a site of In, with 3 Se at 2.49 (×2) and 2.62 Å and 1 In at 2.73 Å."}, {"higher_by_eV": {"HSE06": 0.46}, "net_spin_μB": 1, "structure": "One Se lies 1.63 Å inwards and 0.64 Å sideways from a site of Se, with 3 In at 2.64, 2.67 and 2.83 Å. One Se lies 1.25 Å inwards and 0.51 Å sideways from a site of Se, with 4 In at 2.69, 2.77 and 2.80 (×2) Å. One In lies 1.90 Å outwards and 0.08 Å sideways from a site of In, with 3 Se at 2.64, 2.67 and 2.77 Å. From it, that site's other neighbours are 1 In at 4.44 Å. One Au lies 1.21 Å outwards and 0.90 Å sideways from a site of In, with 2 Se at 2.42 Å. From it, that site's other neighbours are 1 In at 4.44 Å. The sheet bends by 0.6 Å across the cell."}]}, {"charge": 0, "method": "HSE06", "net_spin_μB": 0, "structure": "One Se lies 1.36 Å inwards and 0.64 Å sideways from a site of Se, with 3 In at 2.68 and 2.75 (×2) Å and 1 Au at 2.98 Å. One Au lies 1.14 Å outwards and 0.91 Å sideways from a site of In, with 3 Se at 2.43 (×2) and 2.98 Å. From it, that site's other neighbours are 1 In at 4.10 Å. Those two sites are 2.64 Å apart. The sheet bends by 0.4 Å across the cell.", "Bader_charges_e": ["Se -0.78", "Au -0.03"], "one_electron_levels_in_the_gap_eV": {"HSE06": ["0.04: filled, 66% on Se, 34% on In", "0.10: filled, 60% on Se, 29% on In, 11% on Au"], "r²SCAN+rVV10 with spin–orbit coupling": ["0.04 (×2): filled", "0.18 (×2): filled"]}, "nearest_atoms": ["Se 0.00 0.91 1.27", "Au 0.00 -1.69 2.73", "Se 2.37 -2.07 3.07", "Se -2.37 -2.07 3.07", "In 0.00 -0.30 -1.12", "In -2.10 2.66 1.00", "In 2.10 2.66 1.00", "In -2.05 -4.31 1.76", "In 2.05 -4.31 1.76", "Se 0.00 -5.53 2.93", "Se -1.94 4.90 2.43", "Se 1.94 4.90 2.43", "Se 3.95 1.64 2.58", "Se -3.95 1.64 2.58", "In 4.06 -0.78 1.53", "In -4.06 -0.78 1.53"], "next_states_found": [{"higher_by_eV": {"HSE06": 0.23}, "net_spin_μB": 0, "structure": "One Au lies 0.20 Å outwards from a site of In, with 3 Se at 2.53 Å and 1 In at 2.74 Å."}]}, {"charge": -1, "method": "HSE06", "net_spin_μB": 1, "structure": "One Au lies 0.11 Å outwards from a site of In, with 3 Se at 2.61 Å and 1 In at 2.68 Å.", "largest_moments_μB": ["In 0.22", "Au 0.21", "Se 0.09", "Se 0.09", "Se 0.09", "Se 0.08", "Se 0.08"], "Bader_charges_e": ["Au -0.19"], "one_electron_levels_in_the_gap_eV": {"HSE06": ["0.06 (×2): up, filled, 65% on Se, 24% on In, 11% on Au", "0.13 (×2): up, filled, 66% on Se, 24% on In, 11% on Au", "0.84: up, filled, 55% on Se, 26% on In, 19% on Au", "0.01: down, filled, 64% on Se, 35% on In", "0.09 (×2): down, filled, 64% on Se, 30% on In, 5% on Au", "0.23 (×2): down, filled, 66% on Se, 19% on Au, 16% on In", "1.66: down, empty, 50% on Se, 29% on In, 21% on Au"], "r²SCAN+rVV10 with spin–orbit coupling": ["0.09 (×4): filled", "0.31 (×2): filled", "0.41 (×2): filled", "0.85: filled", "1.23: empty"]}, "charge_correction_eV": 0.68, "nearest_atoms": ["Au 0.00 0.00 1.59", "In 0.00 0.00 -1.09", "Se 2.06 -1.19 2.67", "Se -2.07 -1.19 2.66", "Se 0.00 2.38 2.66", "In 2.03 -3.48 1.46", "In -2.00 3.50 1.46", "In 2.00 3.50 1.47", "In -2.03 -3.48 1.46", "In 4.03 -0.01 1.47", "In -4.03 -0.01 1.46"]}, {"charge": -2, "method": "HSE06", "net_spin_μB": 0, "structure": "One Au lies 0.09 Å inwards from a site of In, with 1 In at 2.58 Å and 3 Se at 2.73 Å.", "Bader_charges_e": ["Au -0.30"], "one_electron_levels_in_the_gap_eV": {"HSE06": ["0.06 (×2): filled, 64% on Se, 36% on In", "0.09: filled, 64% on Se, 35% on In", "0.17 (×2): filled, 65% on Se, 34% on In", "0.52 (×2): filled, 65% on Se, 24% on Au, 11% on In", "0.99: filled, 52% on Se, 25% on In, 23% on Au"], "r²SCAN+rVV10 with spin–orbit coupling": ["0.07 (×6): filled", "0.18 (×4): filled", "0.71 (×2): filled", "0.76 (×2): filled", "0.96 (×2): filled"]}, "charge_correction_eV": 2.74, "nearest_atoms": ["Au 0.00 0.00 1.35", "In 0.00 0.01 -1.23", "Se 0.01 2.33 2.79", "Se 2.02 -1.16 2.80", "Se -2.01 -1.16 2.80", "In -1.99 -3.34 1.44", "In -3.89 -0.05 1.45", "In -1.90 3.41 1.44", "In 2.00 -3.34 1.45", "In 1.91 3.41 1.44", "In 3.91 -0.04 1.45"]}], "lowest_neutral_shapes_of_the_search": [{"method": "r²SCAN+rVV10, roughly, in the small cell", "above_the_lowest_eV": 0.0, "net_spin_μB": 0, "structure": "One Se lies 1.32 Å inwards and 0.67 Å sideways from a site of Se, with 3 In at 2.67 and 2.73 (×2) Å and 1 Au at 2.99 Å. One Au lies 1.05 Å outwards and 1.10 Å sideways from a site of In, with 3 Se at 2.42 (×2) and 2.99 Å. From it, that site's other neighbours are 1 In at 3.99 Å. Those two sites are 2.64 Å apart. The sheet bends by 0.2 Å across the cell."}, {"method": "r²SCAN+rVV10, roughly, in the small cell", "above_the_lowest_eV": 0.15, "net_spin_μB": 0, "structure": "One Au lies 0.16 Å outwards and 0.07 Å sideways from a site of In, with 3 Se at 2.48 and 2.54 (×2) Å and 1 In at 2.67 Å."}, {"method": "r²SCAN+rVV10, roughly, in the small cell", "above_the_lowest_eV": 0.72, "net_spin_μB": 2, "structure": "One Au lies 0.13 Å sideways from a site of In, with 3 Se at 2.56 and 2.59 (×2) Å and 1 In at 2.67 Å."}], "run_times": ["r²SCAN+rVV10 single point in our DFT code (36 atoms): 12 s on 4 vCPUs (AMD EPYC).", "r²SCAN+rVV10 rough relaxations of the search, up to eight in turn, in our DFT code, 18 runs (36 atoms): 52 to 1,177 s each on 4 vCPUs (AMD EPYC 9755).", "relaxations with a learned potential, and not DFT (36 atoms): 8 s on one shared H100.", "r²SCAN+rVV10 single point in our DFT code, 7 runs (144 atoms): 79 to 488 s each on 16 vCPUs (AMD EPYC, AMD EPYC 9755).", "r²SCAN+rVV10 relaxation in our DFT code, 10 runs (144 atoms): 273 to 653 s each on 16 vCPUs (AMD EPYC 9755, Intel Xeon 6975P-C).", "HSE06 single point in our DFT code (144 atoms): 15 s on one H200.", "HSE06 relaxation in our DFT code, 19 runs (144 atoms): 17 to 40 s each on one H100.", "HSE06 search for a lower electronic state in our DFT code, 5 runs (144 atoms): 49 to 63 s each on one H100.", "r²SCAN+rVV10 search for a lower electronic state in our DFT code, 5 runs (144 atoms): 640 to 956 s each on 16 vCPUs (AMD EPYC 9755).", "screened hybrid single point in our DFT code (144 atoms): 53 s on one H200.", "screened hybrid single point with a search for a lower electronic state in our DFT code, 5 runs (144 atoms): 85 to 180 s each on one H100.", "rev-vdW-DF2 single point in our DFT code (144 atoms): 48 s on 16 vCPUs (AMD EPYC).", "rev-vdW-DF2 relaxation with a search for a lower electronic state in our DFT code, 5 runs (144 atoms): 141 to 738 s each on 16 vCPUs (AMD EPYC 9755, Intel Xeon 6975P-C).", "r²SCAN+rVV10 spin–orbit single point in our DFT code (144 atoms): 18 s on one H200.", "r²SCAN+rVV10 spin–orbit single point with a search for a lower electronic state in our DFT code, 5 runs (144 atoms): 28 to 52 s each on one H100.", "r²SCAN+rVV10 search for a lower electronic state in our DFT code, in which at least one calculation stopped for want of memory (144 atoms): 524 s on 16 vCPUs (AMD EPYC 9755).", "r²SCAN+rVV10 search for a lower electronic state in our DFT code (144 atoms): 28 s on one H100."]}